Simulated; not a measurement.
{"formula": "YScNiPt", "space_group": "F-43m", "property": "plasma frequency and Fermi velocity", "method": {"name": "r²SCAN", "program": "The DFT code and BoltzTraP2 26.3.1", "known_error": "In our tests on 28 metals, its plasma frequencies missed the measured ones by 13% in the median and were mostly too high, most of all in the magnets Fe and FeSn, at 1.7 and 2.6 times the measured."}, "notes": ["BoltzTraP2 interpolated the bands from 104 irreducible k-points. The sums over the Fermi surface are at 300 K, without spin–orbit coupling. The plasma frequency is Drude's, unscreened. All electrons are taken to have one mean free path λ, which isn't calculated. Correlations that make electrons heavier are left out."], "values": {"plasma_frequency_eV": 5.92, "rms_fermi_velocity_1e5_m_per_s": 6.27, "resistivity_times_mean_free_path_1e-16_ohm_m2": 9.01}, "structure": {"cell": {"a": 6.668}, "sites": [["Y", "4a", 0, 0, 0], ["Sc", "4b", 0.5, 0.5, 0.5], ["Ni", "4c", 0.25, 0.25, 0.25], ["Pt", "4d", 0.75, 0.75, 0.75]], "relaxed_in": "r²SCAN", "starting_structure": "a calculated one from the Alexandria database"}, "ground_state": {"method": "r²SCAN", "program": "dft", "energy_above_hull_meV_per_atom": 103, "magnetic_order": "none"}, "notes_on_the_results": {"notes": ["On their own k-mesh, these sums have 0.63 states per eV and atom at the Fermi level."]}, "run_times": {"this_property": ["r²SCAN single point with band energies, 3 runs (4 atoms, 9×9×9 k-mesh): from 7 s (bands at 45 k-points) to 17 s (bands at 320 k-points) on 4 vCPUs (AMD EPYC), summing to 32 s.", "BoltzTraP2, band interpolation and Boltzmann transport, 2 runs (4 atoms, 3 bands): 9 s (45 irreducible k-points) and 10 s (104 irreducible k-points) on 4 vCPUs (AMD EPYC).", "Together these used 3.4 vCPU-minutes."]}}